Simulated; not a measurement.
{"film": "amorphous In–Ga–Zn oxide (In:Ga:Zn = 1:3:2)", "defect": "one added H", "method": "Plane-wave PAW DFT in VASP 6.6.1, with the potentials In_d, Ga_d_GW, Zn, O and H, at 450 eV, in a periodic amorphous cell of about 72 metal atoms, made self-consistent at the one k-point (¼, ¼, ¼). Each run begins with a rough one in PBEsol, which in a charged cell gives a BRMIX warning, as it starts from neutral atoms. Every run is a single point at a structure that r²SCAN relaxed in our DFT code, in a cell that a learned potential had quenched. A defect's structure is a minimum from a search about one site. It needn't be the lowest there, nor its charge the stable one. The cell has one defect for about 100 O, and a uniform background cancels any charge. Its O are matched to the perfect film's by the least movement, which also names any vacant site, and a distance from the defect is from the nearest of that site and its H. The O K edge is the absorption of X-rays by one O's 1s electron, in the dipole approximation, as the mean of three polarisations. The cell is made self-consistent, without spin, with a whole 1s electron or half of one taken from that O and from the cell, in the meta-GGA r²SCAN or LAK. With that density held, the empty levels are found at four special k-points. A line's energy is its level, plus the cost in total energy of the whole hole in the same functional, plus one constant for each method, which puts crystalline ZnO's highest peak at 537.6 eV, the median of seven published spectra, which span 1.1 eV. Lines are Gaussians, 1 eV wide at half height, and there are no vibrations or excitations of a second electron. Everything is for 528 to 548 eV. The edge is where the cross-section first reaches 0.25 Mb, the mean energy is weighted by it, and a peak is a maximum that stands out by 3% of the highest. An initial-state shift is the depth of r²SCAN's 1s level with no hole, less the mean in the perfect cell. For that, the levels of the half of the atoms that lie furthest from the defect are aligned with the perfect cell's. The O is the hydroxyl's, or at a vacancy the one within 4 Å whose level the vacancy changes most, up or down. It's compared with the O at the same site of the perfect film. A film's spectrum would be the mean over all its O. The initial-state shifts aren't corrected for the charged defect's periodic images or background. In, Ga and Zn count as bonded to O within 2.65, 2.35 and 2.5 Å, and to H within 2.45, 2.2 and 2.25, and H to O within 1.3.", "film's_making": "The film is modelled by 8 cubic, periodic and stoichiometric cells of 168 atoms, with no surface and no hydrogen of their own. A learned potential cooled each from a melt, at 10 K/ps from 1,900 to 700 K, at no pressure. r²SCAN relaxed the cells to zero pressure, though a cube keeps a shear stress of about 1 GPa, and aged them: it put a vacancy (neutral, and +2) or a proton at each O, or a hydride beside each metal atom, relaxed, undid that and relaxed again, and kept any form that was over 0.04 eV lower with no O–O or metal–metal bond. A wider search can still find lower ones. A sputtered or ALD film isn't made so, and its structure may differ.", "known_errors": "At three sites in r²SCAN with a whole hole, a 3×3×3 mesh in place of the four k-points changed the cross-section by 1% on average, and moved the edge and peaks by at most 0.1 eV, though a faint peak can come or go. No larger cell was tried, and no second code has repeated a spectrum.", "lab_check": "Six measured peaks of crystalline β-Ga₂O₃, In₂O₃ and Mg(OH)₂ were compared with our nearest ones. On the scale that we had fixed beforehand, from the highest peaks of ZnO and MgO, r²SCAN's with a whole hole were 1.0 eV off on average, or 30% of the peaks' spacing, which misses our bar of 15%. That matched different peaks of MgO, so after seeing the spectra we set the scale here on ZnO alone. On it the miss is 0.5 eV (15%) with a whole hole in either functional, which is no fresh test. Half a hole does as well on the oxides, but gives no separate first peak in the hydroxide. The heights weren't checked, and we found no measured spectrum of a film like these or of a defect.", "series": "O K edges: added H atoms in amorphous In–Ga–Zn oxide (In:Ga:Zn = 1:3:2)", "cell": {"name": "cell 6, site 100", "atoms_with_no_defect": "In12 Ga36 Zn24 O96", "side_Å": 12.77, "film's_density_g/cm³": 5.48}, "charge": "+1", "hydrogen_is": "a hydroxyl", "atoms_within_4_Å_of_the_defect_or_described_below,_by_their_numbers_in_this_cell,_xyz_in_Å": "H 168: 0.00 0.00 0.00; O 100: 0.38 0.77 0.49; O 103: -1.21 -1.38 -0.51; Zn 65: 2.30 0.09 0.93; Zn 52: -1.20 1.46 1.65; In 11: 0.56 2.38 -0.95; In 3: -2.25 0.15 -1.43; O 86: -0.73 1.30 -2.23; O 135: 2.38 -1.19 -0.57; In 7: -1.29 -1.98 1.47; O 113: -2.49 1.70 0.05; O 146: -1.79 -0.15 2.49; O 80: 2.37 1.43 -1.97; O 78: 2.04 -0.49 2.75; Ga 37: 2.63 -0.43 -2.24; Zn 70: -0.05 0.01 -3.52; Zn 62: -1.21 -2.86 -1.96; O 131: -1.44 -1.35 -3.22; O 96: 1.51 2.28 2.61; O 165: 0.05 -2.43 3.04", "O": "atom 100", "is": "a hydroxyl's O", "neighbours_(and_how_many_O_each_metal_has)": "Zn at 2.08 Å (4 O), Zn at 2.08 Å (4 O), In at 2.17 Å (6 O); H at 0.987 Å", "from_the_defect_Å": 0.99, "in_the_perfect_film": "Zn at 1.92 Å (4 O), Zn at 1.93 Å (4 O), In at 2.05 Å (6 O)", "moved_from_there_Å": 0.16, "initial-state_shift_in_r²SCAN_eV": 1.23, "of_which_the_change_from_the_perfect_film_eV": 1.88, "absorption_in_the_perfect_film": {"cross-section_in_Mb_at_every_0.5_eV_from_528_eV": {"r²SCAN, whole hole": "0.00 0.00 0.00 0.00 0.01 0.03 0.09 0.22 0.41 0.58 0.69 0.81 0.94 0.97 0.86 0.77 0.78 0.80 0.74 0.65 0.61 0.68 0.68 0.57 0.56 0.59 0.51 0.41 0.36 0.35 0.32 0.28 0.24 0.24 0.27 0.30 0.33 0.34 0.33 0.34 0.36", "r²SCAN, half a hole": "0.00 0.00 0.00 0.00 0.02 0.06 0.14 0.25 0.36 0.51 0.67 0.82 0.93 0.94 0.85 0.80 0.93 1.06 0.96 0.78 0.77 0.85 0.78 0.73 0.82 0.81 0.66 0.54 0.49 0.46 0.39 0.32 0.30 0.31 0.32 0.35 0.36 0.35 0.36 0.37 0.40", "LAK, whole hole": "0.00 0.00 0.00 0.00 0.01 0.03 0.10 0.24 0.43 0.58 0.69 0.83 0.95 0.95 0.84 0.76 0.77 0.78 0.71 0.62 0.59 0.66 0.64 0.54 0.53 0.56 0.49 0.39 0.35 0.33 0.30 0.26 0.23 0.24 0.27 0.30 0.32 0.32 0.31 0.33 0.35"}, "peaks_in_eV_(and_Mb)": {"r²SCAN, whole hole": "534.3 (0.98), 536.4 (0.80), 538.7 (0.70), 540.4 (0.60)", "r²SCAN, half a hole": "534.2 (0.95), 536.5 (1.06), 538.5 (0.85), 540.2 (0.84)", "LAK, whole hole": "534.2 (0.97), 538.7 (0.67), 540.4 (0.56)"}, "edge_eV": {"r²SCAN, whole hole": 531.59, "r²SCAN, half a hole": 531.5, "LAK, whole hole": 531.52}, "mean_energy_eV": {"r²SCAN, whole hole": 538.22, "r²SCAN, half a hole": 538.45, "LAK, whole hole": 538.14}}, "absorption_with_the_defect": {"cross-section_in_Mb_at_every_0.5_eV_from_528_eV": {"r²SCAN, whole hole": "0.00 0.00 0.00 0.00 0.00 0.00 0.00 0.00 0.00 0.02 0.05 0.14 0.32 0.51 0.69 0.96 1.24 1.40 1.40 1.26 1.23 1.26 1.10 0.84 0.75 0.71 0.64 0.54 0.46 0.45 0.45 0.39 0.34 0.30 0.27 0.25 0.25 0.25 0.28 0.32 0.33", "r²SCAN, half a hole": "0.00 0.00 0.00 0.00 0.00 0.00 0.00 0.00 0.01 0.03 0.07 0.16 0.27 0.41 0.58 0.73 0.90 1.03 0.97 0.86 0.98 1.31 1.55 1.42 1.29 1.21 1.00 0.82 0.74 0.72 0.64 0.54 0.46 0.40 0.35 0.31 0.29 0.32 0.36 0.37 0.37", "LAK, whole hole": "0.00 0.00 0.00 0.00 0.00 0.00 0.00 0.00 0.00 0.01 0.05 0.13 0.30 0.48 0.67 0.96 1.26 1.44 1.44 1.30 1.21 1.19 1.04 0.80 0.70 0.66 0.61 0.54 0.46 0.43 0.44 0.41 0.35 0.30 0.27 0.26 0.25 0.25 0.27 0.31 0.32"}, "peaks_in_eV_(and_Mb)": {"r²SCAN, whole hole": "536.7 (1.42), 538.4 (1.26)", "r²SCAN, half a hole": "536.6 (1.03), 539.0 (1.55)", "LAK, whole hole": "536.7 (1.46)"}, "edge_eV": {"r²SCAN, whole hole": 533.82, "r²SCAN, half a hole": 533.92, "LAK, whole hole": 533.87}, "mean_energy_eV": {"r²SCAN, whole hole": 539.16, "r²SCAN, half a hole": 539.88, "LAK, whole hole": 539.16}}, "change_from_the_perfect_film_eV": {"edge": {"r²SCAN, whole hole": 2.23, "r²SCAN, half a hole": 2.42, "LAK, whole hole": 2.36}, "mean energy": {"r²SCAN, whole hole": 0.95, "r²SCAN, half a hole": 1.43, "LAK, whole hole": 1.02}}, "run_times": ["r²SCAN ground state, with core levels and field gradients, in VASP, 2 runs (168 to 169 atoms): 1,034 to 1,169 s each on 16 vCPUs (AMD EPYC).", "r²SCAN single point with a core hole, and its absorption at that density, in VASP, 2 runs (168 to 169 atoms): 1,971 to 2,877 s each on 16 vCPUs (AMD EPYC, Intel Xeon).", "r²SCAN single point with half a core hole, and its absorption at that density, in VASP, 2 runs (168 to 169 atoms): 2,420 to 2,488 s each on 16 vCPUs (Intel Xeon).", "LAK single point with a core hole, and its absorption at that density, in VASP, 2 runs (168 to 169 atoms): 1,540 to 2,510 s each on 16 vCPUs (AMD EPYC).", "LAK ground state, with core levels and field gradients, in VASP, 2 runs (168 to 169 atoms): 613 to 856 s each on 16 vCPUs (AMD EPYC, Intel Xeon)."]}